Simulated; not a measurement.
{"series": "Core levels of the products of the adsorption of the compounds MMe3 on bare Si(111), with adatoms and rest atoms (2×2)", "what_changes": "the central atom M", "about": "These values are gathered from the members' own records, and the series may have further members that aren't given here. A pair of members is compared in the methods that have both. The methods disagree on it if two put it in opposite orders, each by more than any stated margin, and it's otherwise too close to tell if one is within that margin. Signs are counted likewise. A percentage is null where the mean size is within the margin. Agreement between methods doesn't show that they're right.", "quantities": [{"quantity": "shift of the named atom's line from the free molecule's, in eV", "methods_and_checks": ["Plane-wave PAW DFT in VASP 6.6.1, as the difference of total energies with and without a core hole, corrected on a surface for the hole's periodic images. Each functional takes the same structure, which r²SCAN+rVV10 in our DFT code relaxed, mostly from a learned potential's proposal. Each element's binding energies are tied to one measured line, so the functionals' agreement on their size shows little, and it's their changes between members that test them. The runs have a frozen core, and on our test molecules r²SCAN's 2p shifts of Al, Si, P and S were on average 6 to 7% larger than all-electron PySCF's, by up to 0.6 eV, and some metals' were off by as large a share or more. A small shift whose initial- and final-state parts nearly cancel can be off by a larger one. A member with unlike atoms of an element gives the sort that its note names. Unless the quantity names an element, that atom can be of another element from one member to the next, as the one that binds comes first. Outside metals each face has its own zero, its vacuum level, so a change of binding energy between faces includes that of their potentials, and spectra wouldn't show it as it stands. Members can differ in their site and coverage, and their own records have the known errors."], "members": [{"member": "AlMe3", "note": "2p3/2 of Al in C2H6Al, bonded to 2 C, and to 2 Si of the surface; counted from free AlMe3's Al bonded to 3 C; its sort is unchecked against measurements", "r²SCAN": -2.46, "HSE06": -2.51, "PBEsol": -2.41}, {"member": "GaMe3", "note": "2p3/2 of Ga in C2H6Ga, bonded to 2 C, and to Si of the surface; counted from free GaMe3's Ga bonded to 3 C; its sort is unchecked against measurements", "r²SCAN": -1.12, "HSE06": -1.11, "PBEsol": -1.19}, {"member": "InMe3", "note": "3d5/2 of In in CH3In, bonded to C, and to 2 Si of the surface; counted from free InMe3's In bonded to 3 C; its sort is unchecked against measurements", "r²SCAN": -1.87, "HSE06": -1.91, "PBEsol": -1.88}], "agreement": {"margin": 0.1, "all methods": {"on_each_member's_sign": {"agree": 3, "disagree": 0}, "on_each_pair's_order": {"agree": 3, "disagree": 0}}, "HSE06 against r²SCAN": {"on_each_member's_sign": {"agree": 3, "disagree": 0}, "on_each_pair's_order": {"agree": 3, "disagree": 0}, "mean_difference": -0.0267, "mean_absolute_difference_as_percent_of_the_mean_size": 1.8, "mean_absolute_difference_in_changes_between_members_as_percent_of_their_mean_size": 4.5}, "PBEsol against r²SCAN": {"on_each_member's_sign": {"agree": 3, "disagree": 0}, "on_each_pair's_order": {"agree": 3, "disagree": 0}, "mean_difference": -0.01, "mean_absolute_difference_as_percent_of_the_mean_size": 2.4, "mean_absolute_difference_in_changes_between_members_as_percent_of_their_mean_size": 9.0}}}, {"quantity": "C 1s binding energy from the clean face's vacuum level, in eV", "methods_and_checks": ["Plane-wave PAW DFT in VASP 6.6.1, as the difference of total energies with and without a core hole, corrected on a surface for the hole's periodic images. Each functional takes the same structure, which r²SCAN+rVV10 in our DFT code relaxed, mostly from a learned potential's proposal. Each element's binding energies are tied to one measured line, so the functionals' agreement on their size shows little, and it's their changes between members that test them. The runs have a frozen core, and on our test molecules r²SCAN's 2p shifts of Al, Si, P and S were on average 6 to 7% larger than all-electron PySCF's, by up to 0.6 eV, and some metals' were off by as large a share or more. A small shift whose initial- and final-state parts nearly cancel can be off by a larger one. A member with unlike atoms of an element gives the sort that its note names. Unless the quantity names an element, that atom can be of another element from one member to the next, as the one that binds comes first. Outside metals each face has its own zero, its vacuum level, so a change of binding energy between faces includes that of their potentials, and spectra wouldn't show it as it stands. Members can differ in their site and coverage, and their own records have the known errors."], "members": [{"member": "AlMe3", "note": "1s of C in CH3, bonded to 3 H, and to Si of the surface; its sort is unchecked against measurements", "r²SCAN": 288.56, "HSE06": 288.52, "PBEsol": 288.6}, {"member": "GaMe3", "note": "1s of C in CH3, bonded to 3 H, and to Si of the surface; its sort is unchecked against measurements", "r²SCAN": 288.89, "HSE06": 288.87, "PBEsol": 288.92}, {"member": "InMe3", "note": "1s of C in CH3, bonded to 3 H, and to Si of the surface; its sort is unchecked against measurements", "r²SCAN": 288.67, "HSE06": 288.63, "PBEsol": 288.7}], "agreement": {"margin": 0.1, "all methods": {"on_each_member's_sign": {"agree": 3, "disagree": 0}, "on_each_pair's_order": {"agree": 2, "disagree": 0, "too_close_to_tell": 1}}, "HSE06 against r²SCAN": {"on_each_member's_sign": {"agree": 3, "disagree": 0}, "on_each_pair's_order": {"agree": 3, "disagree": 0}, "mean_difference": -0.0333, "mean_absolute_difference_as_percent_of_the_mean_size": 0.0, "mean_absolute_difference_in_changes_between_members_as_percent_of_their_mean_size": 6.1}, "PBEsol against r²SCAN": {"on_each_member's_sign": {"agree": 3, "disagree": 0}, "on_each_pair's_order": {"agree": 2, "disagree": 0, "too_close_to_tell": 1}, "mean_difference": 0.0333, "mean_absolute_difference_as_percent_of_the_mean_size": 0.0, "mean_absolute_difference_in_changes_between_members_as_percent_of_their_mean_size": 3.0}}}, {"quantity": "shift from the substrate's own line, of a surface atom that the species has changed, in eV", "methods_and_checks": ["Plane-wave PAW DFT in VASP 6.6.1, as the difference of total energies with and without a core hole, corrected on a surface for the hole's periodic images. Each functional takes the same structure, which r²SCAN+rVV10 in our DFT code relaxed, mostly from a learned potential's proposal. Each element's binding energies are tied to one measured line, so the functionals' agreement on their size shows little, and it's their changes between members that test them. The runs have a frozen core, and on our test molecules r²SCAN's 2p shifts of Al, Si, P and S were on average 6 to 7% larger than all-electron PySCF's, by up to 0.6 eV, and some metals' were off by as large a share or more. A small shift whose initial- and final-state parts nearly cancel can be off by a larger one. A member with unlike atoms of an element gives the sort that its note names. Unless the quantity names an element, that atom can be of another element from one member to the next, as the one that binds comes first. Outside metals each face has its own zero, its vacuum level, so a change of binding energy between faces includes that of their potentials, and spectra wouldn't show it as it stands. Members can differ in their site and coverage, and their own records have the known errors."], "members": [{"member": "AlMe3", "note": "2p3/2 of surface Si bonded to 3 Si, and to C of the species; its sort is unchecked against measurements", "r²SCAN": 0.06, "HSE06": 0.05, "PBEsol": 0.05}, {"member": "GaMe3", "note": "2p3/2 of surface Si bonded to 3 Si, and to C of the species; its sort is unchecked against measurements", "r²SCAN": 0.55, "HSE06": 0.55, "PBEsol": 0.48}, {"member": "InMe3", "note": "2p3/2 of surface Si bonded to 3 Si, and to C of the species; its sort is unchecked against measurements", "r²SCAN": 0.06, "HSE06": 0.06, "PBEsol": 0.05}], "agreement": {"margin": 0.1, "all methods": {"on_each_member's_sign": {"agree": 1, "disagree": 0, "too_close_to_tell": 2}, "on_each_pair's_order": {"agree": 2, "disagree": 0, "too_close_to_tell": 1}}, "HSE06 against r²SCAN": {"on_each_member's_sign": {"agree": 1, "disagree": 0, "too_close_to_tell": 2}, "on_each_pair's_order": {"agree": 2, "disagree": 0, "too_close_to_tell": 1}, "mean_difference": -0.00333, "mean_absolute_difference_as_percent_of_the_mean_size": 1.5, "mean_absolute_difference_in_changes_between_members_as_percent_of_their_mean_size": 2.0}, "PBEsol against r²SCAN": {"on_each_member's_sign": {"agree": 1, "disagree": 0, "too_close_to_tell": 2}, "on_each_pair's_order": {"agree": 2, "disagree": 0, "too_close_to_tell": 1}, "mean_difference": -0.03, "mean_absolute_difference_as_percent_of_the_mean_size": 13.4, "mean_absolute_difference_in_changes_between_members_as_percent_of_their_mean_size": 12.2}}}]}